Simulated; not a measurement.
{"formula": "Sc4Ni2RhGa", "space_group": "R-3m", "property": "orbital make-up of the electronic states", "method": {"name": "r²SCAN, with Löwdin's projections of the states", "program": "our DFT code", "known_error": "In our tests on 61 crystals, our DFT code and VASP agreed within 0.05 eV on a centre and 1 point on a share nine times in ten, but another choice of orbitals often changes a share by 10 to 60% of itself, and typically moves a centre by 0.1 eV, or by 0.3 for an early metal's d and 0.7 for a metal's p."}, "notes": ["Our DFT code projects the states on free atoms' orbitals, made orthogonal by Löwdin's method, and our own script averages over energy, so counts and shares are approximate.", "A shell's centre is the mean energy of the middle 80% of its filled states, over all its element's atoms, and its marks are the means around their 10% and 90% points. Its count includes its share of the bonds, so a formally empty shell has one too.", "Energies are from the Fermi level, and states are counted down to −12 eV, or −17 for Sc 3d, Ga 4s and Ga 4p. A shell may have gaps between its marks, so its centre is a mean and needn't be a level. Weight in a distant band can pull a mark far out, and the centre too.", "Densities of states are of both spins, and are converged to about 5%, except beside narrow peaks and in dips. Those at the Fermi level are averaged over about 0.1 eV, so beside a steep edge they take in its tail.", "The rest of the states lies in shells that aren't named, such as most elements' outer s, or in no orbital, as between the atoms. Most metals' empty p shells aren't projected on, so their neighbours' counts and shares take in part of that weight.", "The d shell of Sc is wide enough to take in part of the neighbours' states, so its weight in the filled states and at the Fermi level can be too high."], "caution": "The crystal's structure or ground state is in some doubt; see the notes after the results.", "structure": {"cell": {"a": 4.546, "c": 22.371}, "sites": [["Sc", "6c", 0, 0, 0.1217], ["Sc", "6c", 0, 0, 0.3726], ["Ni", "6c", 0, 0, 0.2485], ["Rh", "3a", 0, 0, 0], ["Ga", "3b", 0, 0, 0.5]], "relaxed_in": "r²SCAN", "starting_structure": "a calculated one from the Alexandria database"}, "values": {"filled_shells": {"Sc 3d": {"electrons_per_atom": 1.9, "centre_eV": -2.19, "lower_mark_eV": -4.1, "upper_mark_eV": -0.5}, "Ni 3d": {"electrons_per_atom": 8.9, "centre_eV": -1.98, "lower_mark_eV": -2.8, "upper_mark_eV": -1.1}, "Rh 4d": {"electrons_per_atom": 8.4, "centre_eV": -2.93, "lower_mark_eV": -3.7, "upper_mark_eV": -1.7}, "Ga 4s": {"electrons_per_atom": 1.3, "centre_eV": -6.75, "lower_mark_eV": -7.9, "upper_mark_eV": -3.3}, "Ga 4p": {"electrons_per_atom": 2.8, "centre_eV": -2.39, "lower_mark_eV": -4.6, "upper_mark_eV": -0.5}}, "states_at_the_fermi_level_per_eV_per_atom": 0.4, "mean_states_per_eV_per_atom_in_ranges_from_the_fermi_level": {"−1.5 to 0 eV": 0.6, "−0.3 to 0 eV": 0.54, "0 to 0.3 eV": 0.53, "0 to 1.5 eV": 0.78}, "shares_at_the_fermi_level_percent": {"Sc 3d": 41, "Ni 3d": 27, "Ga 4p": 12, "Rh 4d": 6, "the rest": 13}, "states_at_the_fermi_level_per_eV_per_atom_of_its_element": {"Sc 3d": 0.33, "Ni 3d": 0.42, "Rh 4d": 0.2, "Ga 4s": 0.011, "Ga 4p": 0.39}}, "ground_state": {"method": "r²SCAN", "program": "our DFT code", "energy_above_hull_meV_per_atom": 31, "magnetic_order": "antiferromagnetic"}, "notes_on_the_results": {"notes": ["Within 1.5 eV of the Fermi level the density of states, per eV and atom and averaged over about 0.1 eV, is highest (1.16) at +1.35 eV. Within 1.5 eV of the Fermi level it is lowest (0.39) at +0.05 eV.", "The remaining notes are on the crystal's structure and ground state.", "Only some starts reach its moments, and DFT often gives such a metal moments that the real one lacks, so this one's may not be real."]}, "run_times": {"this_property": ["Our DFT code, r²SCAN single point with density of states (8 atoms, 9×9×9 k-mesh, 17×17×17 k-mesh for the density of states, spin-polarised): 1.7 min on 16 vCPUs (AMD EPYC)."]}}